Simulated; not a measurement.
{"formula": "Na3Li3In2F12", "space_group": "Ia-3d", "property": "electric field gradients and quadrupole couplings", "method": {"name": "r²SCAN", "program": "dft", "known_error": "In our tests on 74 crystals, 83 quadrupole couplings of various elements lay typically 10% from the measured ones, and within 25% four times in five, though small ones can be far off."}, "notes": ["The gradients are for atoms at rest. Vzz is the tensor's principal value of largest size. A coupling is the size of eQVzz/h, for the isotope's tabulated quadrupole moment Q (Stone, IAEA, INDC(NDS)-0833, 2021).", "Spin–orbit coupling is left out, which can move the gradients at and beside In. In our tests it moved some heavy elements' by next to nothing, and Bi's in Bi₂Se₃ by over half.", "The remaining notes are on the crystal's structure and ground state.", "The gap of a halide in r²SCAN is typically 25 to 35% too narrow, by our tests."], "structure": {"cell": {"a": 12.599}, "sites": [["Na", "24c", 0.125, 0, 0.25], ["Li", "24d", 0.375, 0, 0.25], ["In", "16a", 0, 0, 0], ["F", "96h", 0.0305, 0.055, 0.6524]], "relaxed_in": "r²SCAN", "starting_structure": "a measured one from the Crystallography Open Database"}, "values": {"sites": {"Na": {"Vzz_1e21_V_per_m2": -0.37, "asymmetry": 0.65, "isotope": "23Na", "quadrupole_coupling_size_MHz": 0.92, "highest_NQR_line_MHz": 0.491}, "Li": {"Vzz_1e21_V_per_m2": -0.06, "asymmetry": 0.0, "isotope": "7Li", "quadrupole_coupling_size_MHz": 0.058, "highest_NQR_line_MHz": 0.029}, "In": {"Vzz_1e21_V_per_m2": -3.9, "asymmetry": 0.0, "Vzz_axis": "along ⟨111⟩", "isotope": "115In", "quadrupole_coupling_size_MHz": 72.7, "highest_NQR_line_MHz": 12.1}, "F": {"Vzz_1e21_V_per_m2": 6.68, "asymmetry": 0.13}}}, "ground_state": {"method": "r²SCAN", "program": "dft", "energy_above_hull_meV_per_atom": 0, "magnetic_order": "none"}, "notes_on_the_results": {"notes": ["Among the atoms of In, Vzz lies along 4 different directions.", "By Löwdin's projections, In's p orbital along the axis of Vzz holds 0.35 electrons, and the two across it 0.33 each on average. These counts move charge from anions to cations, so they compare only between sites with like neighbours, and to about 0.03 electron. In our tests an imbalance of under 0.2 electron followed the gradient poorly."]}, "run_times": {"this_property": ["r²SCAN single point with electric field gradients (80 atoms, 4×4×4 k-mesh): 23 s on 16 vCPUs (Intel Xeon).", "r²SCAN single point (80 atoms, 4×4×4 k-mesh): 33 s on 16 vCPUs (AMD EPYC).", "Together these used 15 vCPU-minutes."]}}